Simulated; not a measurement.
{"formula": "Li3Ce3MnSe8", "space_group": "R-3m", "property": "magnetocrystalline anisotropy and orbital moments", "method": {"name": "r²SCAN with spin–orbit coupling, by second variation with a local stand-in for r²SCAN's exchange–correlation kernel in the spins' response", "program": "dft", "known_error": "Our tests hardly cover such a crystal, and so don't give its error."}, "notes": ["None of the figures below is given as a value, since its Ce has a 4f moment, which semilocal functionals spread into a band, so that in our tests on CeRh₃B₂ and CePd₂Al₃, of three such metals, PBE's easy direction was wrong.", "The finest k-mesh has 1,000 points, with 204 empty bands and a smearing of 0.1 eV.", "An element's sites are numbered as they come in the structure.", "The remaining notes are on the crystal's structure and ground state.", "r²SCAN leaves the 4f electron of trivalent Ce at the Fermi level, which can make an insulator a metal. A partly filled 4f shell has several states in r²SCAN, and a calculation can end in one that is up to 0.1 eV per atom above the lowest.", "Without a U, r²SCAN can turn an insulating sulfide or selenide with moments into a metal, as r²SCAN did GaV₄S₈ in our tests, though most such metals had no gap in HSE06 either.", "r²SCAN can give a metal moments that are too large, or that the real one lacks, and can choose the wrong order."], "caution": "The crystal's structure or ground state is in some doubt; see the notes after the results.", "structure": {"cell": {"a": 8.25, "c": 19.183}, "sites": [["Li", "9d", 0.5, 0, 0.5], ["Ce", "9e", 0.5, 0, 0], ["Mn", "3a", 0, 0, 0], ["Se", "6c", 0, 0, 0.2464], ["Se", "18h", 0.1528, 0.8472, 0.0805]], "relaxed_in": "r²SCAN", "starting_structure": "a calculated one from the Alexandria database"}, "values": {"anisotropy_constant_MJ_per_m3": null}, "ground_state": {"method": "r²SCAN", "program": "dft", "energy_above_hull_meV_per_atom": 56, "magnetic_order": "ferromagnetic"}, "notes_on_the_results": {"notes": ["Spin–orbit coupling is added to the collinear state by second variation. In r²SCAN the spin moments within atomic spheres are Ce 0.76, Mn 4.03, Se2 −0.07 μB. The net spin moment gives μ₀M = 0.19 T. The magnetic atoms are taken to be those of Ce and Mn.", "The easy axis comes out as c. Spins at right angles to it, along a, cost 0.146 meV per magnetic atom more, so K = 0.249 MJ/m³, to within about 0.076 from the k-points and their smearing.", "Orbital moments within atomic spheres, in second variation, with the spins along c and then along a, and positive where parallel to the atom's spin: Ce −0.191 and −0.207; Mn 0.016 and 0.016; Se2 0.005 and 0.006 μB.", "The remaining notes are on the crystal's structure and ground state.", "The Mn ions lie on a symmetry axis and, by a rough count from the net moment, may have their d level partly filled. Uniform strains that split it led to no clearly lower state, but no run started from a Jahn–Teller distortion that alternates from ion to ion. So r²SCAN could have missed a gap that needs such a distortion, or an order of the orbitals or charges.", "The ground state's Fermi level lies about 0.4 eV below a gap of about 0.3 eV, with 2 holes between them for every 15 atoms."]}, "run_times": {"this_property": ["r²SCAN single point with force-theorem magnetic anisotropy, 2 runs (15 atoms, 5×5×5 k-mesh, spin-polarised): 2.2 min and 7.1 min (10×10×10 k-mesh for the non-self-consistent bands) on 16 vCPUs (Intel Xeon).", "pymatgen, Ewald sums of magnetic dipoles: 1 s on 4 vCPUs (AMD EPYC).", "Together these used 2.5 vCPU-hours."]}}